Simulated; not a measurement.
{"formula": "InGaI2", "space_group": "R-3m", "property": "effective masses", "method": {"name": "r²SCAN+rVV10 without spin–orbit coupling or phonons, as the bare bands' conductivity masses, averaged over each edge's carriers at 300 K", "program": "The DFT code and BoltzTraP2 26.3.1", "known_error": "In our tests against HSE06 with spin–orbit coupling, r²SCAN's mean masses were 8% off for the electrons of 12 semiconductors and 13% off for the holes of nine, which were mostly too light."}, "notes": ["A carrier's mass is the harmonic mean over directions.", "The distance to the next band is the least at one k-point, among the states within 0.1 eV of the edge.", "Spin–orbit coupling on its heavy atoms can change the masses markedly.", "Coordinates of k are in the reciprocal axes of the conventional cell.", "The remaining notes are on the crystal's structure and ground state.", "The gap of a halide in r²SCAN+rVV10 is typically 25 to 35% too narrow, by our tests."], "values": {"electron_mass_mₑ": 0.29, "electron_masses_by_direction_mₑ": {"in the ab plane": 0.29, "along c": 0.27}, "electron_density_of_states_mass_mₑ": 0.58, "effective_density_of_conduction_states_at_300_K_per_cm3": 1.1e+19, "conduction_bottom_at": "zone-boundary point k = (0, 0.5, 1)", "distance_to_the_next_conduction_band_eV": 1.05, "hole_mass_mₑ": 0.26, "hole_masses_by_direction_mₑ": {"in the ab plane": 0.23, "along c": 0.36}, "hole_density_of_states_mass_mₑ": 0.32, "effective_density_of_valence_states_at_300_K_per_cm3": 4.5e+18, "valence_top_at": "Γ", "distance_to_the_next_valence_band_eV": 2.11}, "structure": {"cell": {"a": 4.696, "c": 23.477}, "sites": [["In", "3a", 0, 0, 0], ["Ga", "3b", 0, 0, 0.5], ["I", "6c", 0, 0, 0.2443]], "relaxed_in": "r²SCAN+rVV10", "starting_structure": "a calculated one from the Alexandria database"}, "ground_state": {"method": "r²SCAN+rVV10", "program": "dft", "energy_above_hull_meV_per_atom": 106, "magnetic_order": "none"}, "run_times": {"this_property": ["r²SCAN+rVV10 single point with band energies, 4 runs (4 atoms, 64 k-points): from 9 s (bands at 48 k-points) to 17 s (bands at 194 k-points) on 4 vCPUs (Intel Xeon), summing to 57 s.", "r²SCAN+rVV10 single point with band energies, 2 runs (4 atoms, 64 k-points, bands at 320 k-points): 6 to 8 s each on 16 vCPUs (Intel Xeon).", "BoltzTraP2, band interpolation and Boltzmann transport (4 atoms, 2 bands, 723 irreducible k-points): 25 s on 4 vCPUs (AMD EPYC).", "Together these used 9.2 vCPU-minutes."]}}